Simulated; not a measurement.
{"series": "Core levels after adsorption of benzotriazole on Si(100)", "what_changes": "how the surface is ended", "about": "These values are gathered from the members' own records, and the series may have further members that aren't given here. A pair of members is compared in the methods that have both. The methods disagree on it if two put it in opposite orders, each by more than any stated margin, and it's otherwise too close to tell if one is within that margin. Signs are counted likewise. A percentage is null where the mean size is within the margin. Agreement between methods doesn't show that they're right.", "quantities": [{"quantity": "N 1s binding energy from the clean face's vacuum level, in eV", "methods_and_checks": ["Plane-wave PAW DFT in VASP 6.6.1, as the difference of total energies with and without a core hole, corrected on a surface for the hole's periodic images. Each functional takes the same structure, which r²SCAN+rVV10 in our DFT code relaxed, mostly from a learned potential's proposal. Each element's binding energies are tied to one measured line, so the functionals' agreement on their size shows little, and it's their changes between members that test them. The runs have a frozen core, and on our test molecules r²SCAN's 2p shifts of Al, Si, P and S were on average 6 to 7% larger than all-electron PySCF's, by up to 0.6 eV, and some metals' were off by as large a share or more. A small shift whose initial- and final-state parts nearly cancel can be off by a larger one. A member with unlike atoms of an element gives the sort that its note names. Unless the quantity names an element, that atom can be of another element from one member to the next, as the one that binds comes first. Outside metals each face has its own zero, its vacuum level, so a change of binding energy between faces includes that of their potentials, and spectra wouldn't show it as it stands. Members can differ in their site and coverage, and their own records have the known errors."], "members": [{"member": "bare Si(100), with buckled dimers (p(2×2))", "note": "1s of N in benzotriazole, bonded to N and C, and to Si of the surface; its own record has a doubt; its sort is unchecked against measurements. Its energy was slow to settle, probably as electrons drifted into a level that the hole pulls down, so every functional's value may include some or all of that transfer.", "HSE06": 406.25, "PBEsol": 406.06}, {"member": "Si(100)-(2×1), with one OH and one H on each dimer, and every OH on the same side of the row", "note": "1s of N in benzotriazole (which has no bond to the surface), bonded to 2 N; its own record has a doubt; its sort is unchecked against measurements. Its energy was slow to settle, probably as electrons drifted into a level that the hole pulls down, so every functional's value may include some or all of that transfer. Its values, but for PBEsol's, are from a second start, which stops sooner, with less transfer of electrons, and where a transfer is real the first may be the better.", "HSE06": 405.99, "PBEsol": 405.87}]}, {"quantity": "shift from free benzotriazole's N bonded to N and C, in eV", "methods_and_checks": ["Plane-wave PAW DFT in VASP 6.6.1, as the difference of total energies with and without a core hole, corrected on a surface for the hole's periodic images. Each functional takes the same structure, which r²SCAN+rVV10 in our DFT code relaxed, mostly from a learned potential's proposal. Each element's binding energies are tied to one measured line, so the functionals' agreement on their size shows little, and it's their changes between members that test them. The runs have a frozen core, and on our test molecules r²SCAN's 2p shifts of Al, Si, P and S were on average 6 to 7% larger than all-electron PySCF's, by up to 0.6 eV, and some metals' were off by as large a share or more. A small shift whose initial- and final-state parts nearly cancel can be off by a larger one. A member with unlike atoms of an element gives the sort that its note names. Unless the quantity names an element, that atom can be of another element from one member to the next, as the one that binds comes first. Outside metals each face has its own zero, its vacuum level, so a change of binding energy between faces includes that of their potentials, and spectra wouldn't show it as it stands. Members can differ in their site and coverage, and their own records have the known errors."], "members": [{"member": "bare Si(100), with buckled dimers (p(2×2))", "note": "1s of N in benzotriazole, bonded to N and C, and to Si of the surface; counted from free benzotriazole's N bonded to N and C; its own record has a doubt; its sort is unchecked against measurements. Its energy was slow to settle, probably as electrons drifted into a level that the hole pulls down, so every functional's value may include some or all of that transfer.", "HSE06": 0.94, "PBEsol": 0.8}, {"member": "Si(100)-(2×1), with one OH and one H on each dimer, and every OH on the same side of the row", "note": "1s of N in benzotriazole (which has no bond to the surface), bonded to N and C; counted from free benzotriazole's N bonded to N and C; its own record has a doubt; its sort is unchecked against measurements. Its energy was slow to settle, probably as electrons drifted into a level that the hole pulls down, so every functional's value may include some or all of that transfer. Its values, but for PBEsol's, are from a second start, which stops sooner, with less transfer of electrons, and where a transfer is real the first may be the better.", "HSE06": -0.29, "PBEsol": -0.32}]}, {"quantity": "C 1s binding energy from the clean face's vacuum level, in eV", "methods_and_checks": ["Plane-wave PAW DFT in VASP 6.6.1, as the difference of total energies with and without a core hole, corrected on a surface for the hole's periodic images. Each functional takes the same structure, which r²SCAN+rVV10 in our DFT code relaxed, mostly from a learned potential's proposal. Each element's binding energies are tied to one measured line, so the functionals' agreement on their size shows little, and it's their changes between members that test them. The runs have a frozen core, and on our test molecules r²SCAN's 2p shifts of Al, Si, P and S were on average 6 to 7% larger than all-electron PySCF's, by up to 0.6 eV, and some metals' were off by as large a share or more. A small shift whose initial- and final-state parts nearly cancel can be off by a larger one. A member with unlike atoms of an element gives the sort that its note names. Unless the quantity names an element, that atom can be of another element from one member to the next, as the one that binds comes first. Outside metals each face has its own zero, its vacuum level, so a change of binding energy between faces includes that of their potentials, and spectra wouldn't show it as it stands. Members can differ in their site and coverage, and their own records have the known errors."], "members": [{"member": "bare Si(100), with buckled dimers (p(2×2))", "note": "1s of C in benzotriazole, bonded to H and 2 C, and to Si of the surface; its sort is unchecked against measurements", "r²SCAN": 289.9, "HSE06": 289.94, "PBEsol": 289.93}, {"member": "Si(100)-(2×1), with one OH and one H on each dimer, and every OH on the same side of the row", "note": "1s of C in benzotriazole (which has no bond to the surface), bonded to N and 2 C; the mean of 1 at 290.74 and 1 at 291.23 in r²SCAN; its sort is unchecked against measurements", "r²SCAN": 290.98, "HSE06": 291.06, "PBEsol": 291.04}]}, {"quantity": "shift from free benzotriazole's C bonded to H and 2 C, in eV", "methods_and_checks": ["Plane-wave PAW DFT in VASP 6.6.1, as the difference of total energies with and without a core hole, corrected on a surface for the hole's periodic images. Each functional takes the same structure, which r²SCAN+rVV10 in our DFT code relaxed, mostly from a learned potential's proposal. Each element's binding energies are tied to one measured line, so the functionals' agreement on their size shows little, and it's their changes between members that test them. The runs have a frozen core, and on our test molecules r²SCAN's 2p shifts of Al, Si, P and S were on average 6 to 7% larger than all-electron PySCF's, by up to 0.6 eV, and some metals' were off by as large a share or more. A small shift whose initial- and final-state parts nearly cancel can be off by a larger one. A member with unlike atoms of an element gives the sort that its note names. Unless the quantity names an element, that atom can be of another element from one member to the next, as the one that binds comes first. Outside metals each face has its own zero, its vacuum level, so a change of binding energy between faces includes that of their potentials, and spectra wouldn't show it as it stands. Members can differ in their site and coverage, and their own records have the known errors."], "members": [{"member": "bare Si(100), with buckled dimers (p(2×2))", "note": "1s of C in benzotriazole, bonded to H and 2 C, and to Si of the surface; counted from free benzotriazole's C bonded to H and 2 C (the mean of 2 such atoms, at 290.53 eV in r²SCAN, which lie from 290.48 to 290.57); its sort is unchecked against measurements", "r²SCAN": -0.63, "HSE06": -0.63, "PBEsol": -0.67}, {"member": "Si(100)-(2×1), with one OH and one H on each dimer, and every OH on the same side of the row", "note": "1s of C in benzotriazole (which has no bond to the surface), bonded to H and 2 C; counted from free benzotriazole's C bonded to H and 2 C (the mean of 4 such atoms, at 290.61 eV in r²SCAN, which lie from 290.48 to 290.77); its sort is unchecked against measurements", "r²SCAN": -0.62, "HSE06": -0.61, "PBEsol": -0.67}], "agreement": {"margin": 0.1, "all methods": {"on_each_member's_sign": {"agree": 2, "disagree": 0}, "on_each_pair's_order": {"agree": 0, "disagree": 0, "too_close_to_tell": 1}}, "HSE06 against r²SCAN": {"on_each_member's_sign": {"agree": 2, "disagree": 0}, "on_each_pair's_order": {"agree": 0, "disagree": 0, "too_close_to_tell": 1}, "mean_difference": 0.005, "mean_absolute_difference_as_percent_of_the_mean_size": 0.8, "mean_absolute_difference_in_changes_between_members_as_percent_of_their_mean_size": null}, "PBEsol against r²SCAN": {"on_each_member's_sign": {"agree": 2, "disagree": 0}, "on_each_pair's_order": {"agree": 0, "disagree": 0, "too_close_to_tell": 1}, "mean_difference": -0.045, "mean_absolute_difference_as_percent_of_the_mean_size": 7.2, "mean_absolute_difference_in_changes_between_members_as_percent_of_their_mean_size": null}}}, {"quantity": "shift from free benzotriazole's N bonded to 2 N, in eV", "methods_and_checks": ["Plane-wave PAW DFT in VASP 6.6.1, as the difference of total energies with and without a core hole, corrected on a surface for the hole's periodic images. Each functional takes the same structure, which r²SCAN+rVV10 in our DFT code relaxed, mostly from a learned potential's proposal. Each element's binding energies are tied to one measured line, so the functionals' agreement on their size shows little, and it's their changes between members that test them. The runs have a frozen core, and on our test molecules r²SCAN's 2p shifts of Al, Si, P and S were on average 6 to 7% larger than all-electron PySCF's, by up to 0.6 eV, and some metals' were off by as large a share or more. A small shift whose initial- and final-state parts nearly cancel can be off by a larger one. A member with unlike atoms of an element gives the sort that its note names. Unless the quantity names an element, that atom can be of another element from one member to the next, as the one that binds comes first. Outside metals each face has its own zero, its vacuum level, so a change of binding energy between faces includes that of their potentials, and spectra wouldn't show it as it stands. Members can differ in their site and coverage, and their own records have the known errors."], "members": [{"member": "bare Si(100), with buckled dimers (p(2×2))", "note": "1s of N in benzotriazole, bonded to 2 N; counted from free benzotriazole's N bonded to 2 N; its own record has a doubt; its sort is unchecked against measurements. Its energy was slow to settle, probably as electrons drifted into a level that the hole pulls down, so every functional's value may include some or all of that transfer.", "HSE06": -0.68, "PBEsol": -0.72}, {"member": "Si(100)-(2×1), with one OH and one H on each dimer, and every OH on the same side of the row", "note": "1s of N in benzotriazole (which has no bond to the surface), bonded to 2 N; counted from free benzotriazole's N bonded to 2 N; its own record has a doubt; its sort is unchecked against measurements. Its energy was slow to settle, probably as electrons drifted into a level that the hole pulls down, so every functional's value may include some or all of that transfer. Its values, but for PBEsol's, are from a second start, which stops sooner, with less transfer of electrons, and where a transfer is real the first may be the better.", "PBEsol": -0.35}]}, {"quantity": "shift from free benzotriazole's N bonded to H, C and N, in eV", "methods_and_checks": ["Plane-wave PAW DFT in VASP 6.6.1, as the difference of total energies with and without a core hole, corrected on a surface for the hole's periodic images. Each functional takes the same structure, which r²SCAN+rVV10 in our DFT code relaxed, mostly from a learned potential's proposal. Each element's binding energies are tied to one measured line, so the functionals' agreement on their size shows little, and it's their changes between members that test them. The runs have a frozen core, and on our test molecules r²SCAN's 2p shifts of Al, Si, P and S were on average 6 to 7% larger than all-electron PySCF's, by up to 0.6 eV, and some metals' were off by as large a share or more. A small shift whose initial- and final-state parts nearly cancel can be off by a larger one. A member with unlike atoms of an element gives the sort that its note names. Unless the quantity names an element, that atom can be of another element from one member to the next, as the one that binds comes first. Outside metals each face has its own zero, its vacuum level, so a change of binding energy between faces includes that of their potentials, and spectra wouldn't show it as it stands. Members can differ in their site and coverage, and their own records have the known errors."], "members": [{"member": "bare Si(100), with buckled dimers (p(2×2))", "note": "1s of N in benzotriazole, bonded to H, N and C; counted from free benzotriazole's N bonded to H, C and N; its own record has a doubt; its sort is unchecked against measurements. Its energy was slow to settle, probably as electrons drifted into a level that the hole pulls down, so every functional's value may include some or all of that transfer.", "HSE06": 0.1, "PBEsol": -0.09}, {"member": "Si(100)-(2×1), with one OH and one H on each dimer, and every OH on the same side of the row", "note": "1s of N in benzotriazole (which has no bond to the surface), bonded to H, N and C; counted from free benzotriazole's N bonded to H, C and N; its own record has a doubt; its sort is unchecked against measurements. Its energy was slow to settle, probably as electrons drifted into a level that the hole pulls down, so every functional's value may include some or all of that transfer.", "HSE06": -0.48, "PBEsol": -0.56}]}, {"quantity": "shift from free benzotriazole's C bonded to N and 2 C, in eV", "methods_and_checks": ["Plane-wave PAW DFT in VASP 6.6.1, as the difference of total energies with and without a core hole, corrected on a surface for the hole's periodic images. Each functional takes the same structure, which r²SCAN+rVV10 in our DFT code relaxed, mostly from a learned potential's proposal. Each element's binding energies are tied to one measured line, so the functionals' agreement on their size shows little, and it's their changes between members that test them. The runs have a frozen core, and on our test molecules r²SCAN's 2p shifts of Al, Si, P and S were on average 6 to 7% larger than all-electron PySCF's, by up to 0.6 eV, and some metals' were off by as large a share or more. A small shift whose initial- and final-state parts nearly cancel can be off by a larger one. A member with unlike atoms of an element gives the sort that its note names. Unless the quantity names an element, that atom can be of another element from one member to the next, as the one that binds comes first. Outside metals each face has its own zero, its vacuum level, so a change of binding energy between faces includes that of their potentials, and spectra wouldn't show it as it stands. Members can differ in their site and coverage, and their own records have the known errors."], "members": [{"member": "bare Si(100), with buckled dimers (p(2×2))", "note": "1s of C in benzotriazole, bonded to N and 2 C; counted from free benzotriazole's C bonded to N and 2 C (the one at 291.17 eV in r²SCAN, 1.38, 1.40 and 1.41 Å from its heavy neighbours); its own record has a doubt; its sort is unchecked against measurements. Its energy was slow to settle, probably as electrons drifted into a level that the hole pulls down, so every functional's value may include some or all of that transfer. Of its like atoms that share a line, only the one with the hole gives the shift. They differ in the gas, so a step to another member can include a change of atom.", "HSE06": -0.09, "PBEsol": -0.25}, {"member": "Si(100)-(2×1), with one OH and one H on each dimer, and every OH on the same side of the row", "note": "1s of C in benzotriazole (which has no bond to the surface), bonded to N and 2 C; the mean of 1 at -0.44 and 1 at -0.56 in r²SCAN; counted from free benzotriazole's C bonded to N and 2 C (the one at 291.17 eV in r²SCAN, 1.38, 1.40 and 1.41 Å from its heavy neighbours) and free benzotriazole's C bonded to N and 2 C (the one at 291.79 eV in r²SCAN, 1.36, 1.39 and 1.41 Å from its heavy neighbours); its sort is unchecked against measurements", "r²SCAN": -0.5, "HSE06": -0.49, "PBEsol": -0.54}]}]}